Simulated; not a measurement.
{"formula": "Ti2RhAl3", "space_group": "P6_3/mmc", "property": "optical response and colour of a metal", "method": {"name": "r²SCAN", "program": "dft", "known_error": "In our tests on 21 metals, its reflectance near 633 nm missed the measured one by 4 percentage points in the median, but by 19 to 28 in copper, TiN and AuAl₂, and in an earlier test by 38 in VN."}, "notes": ["The spectrum is that of independent particles, without local fields or spin–orbit coupling. The free electrons' damping isn't calculated, but taken as 0.1 eV. The transitions between bands are smeared by 0.1 eV, and their lifetimes, which would smooth peaks and dips, are left out.", "A reflectance is a flat surface's at normal incidence, and the colour is that of its mirror reflection in daylight. They and ε are means over polarisations. The film is free-standing and has that mean ε, and the sunlight is AM1.5G. The sphere is far smaller than the wavelength, and a value for a range is a mean over photon energy.", "These are the figures of the magnetic order that is given, and can change much with that order. The plasma energy and colour can be far off if the moments are false.", "The lowest plasmon is taken as the first energy at which ε₁ rises through zero with an ε₂ under 2, or under 5 if that zero is sharp. The strongest peak of energy loss can lie far higher. Over 8 eV ε₁ often grazes zero, so the plasmon can be many eV wide, and another zero could have counted. Its energy hasn't been tested against measurement.", "The remaining notes are on the crystal's structure and ground state.", "r²SCAN can give a metal moments that are too large, or that the real one lacks, and can choose the wrong order."], "structure": {"cell": {"a": 5.172, "c": 8.024}, "sites": [["Ti", "4f", "1/3", "2/3", 0.0657], ["Rh", "2a", 0, 0, 0], ["Al", "6h", 0.8312, 0.6624, 0.25]], "relaxed_in": "r²SCAN", "starting_structure": "a calculated one from the Alexandria database"}, "values": {"unscreened_plasma_energy_of_free_electrons_eV": 2.51, "least_unscreened_plasma_energy_over_polarisations_eV": 2.25, "polarisation_of_plasmon_and_onset": "along c", "lowest_plasmon_eV": 18.03, "interband_onset_eV": null, "reflectance_percent": {"450 nm": 45, "550 nm": 56, "633 nm": 59, "650 nm": 59}, "permittivity_at_633_nm": {"ε1": -3.1, "ε2": 24}, "interband_ε2": {"0.5 eV": 54, "0.75 eV": 54, "1 eV": 47, "1.25 eV": 30, "1.5 eV": 26, "2 eV": 23, "3 eV": 11, "5 eV": 11}, "plasmonic_quality_−ε1/ε2_at_633_nm": 0.13, "colour_CIELAB": {"L*": 79, "a*": 0, "b*": 10, "C*": 10}, "sunlight_absorbed_by_an_opaque_piece_percent": 43, "daylight_through_a_10_nm_film_percent": 25, "width_of_hyperbolic_range_eV": 0.0, "absorption_of_a_small_sphere_in_water_um2_per_um3": {"400 to 700 nm": 17, "700 to 1350 nm": 4.6}, "mean_interband_ε2_from_800_to_2500_nm": 42}, "ground_state": {"method": "r²SCAN", "program": "dft", "energy_above_hull_meV_per_atom": 39, "magnetic_order": "ferromagnetic"}, "notes_on_the_results": {"notes": ["The free electrons' plasma energy is 2.51 eV (2.2 across c and 3.0 along c). The plasmon is given for light polarised along c, where the crystal conducts best. That polarisation's ε₁ first rises through zero at 0.44 eV, but with an ε₂ of 72 that is too damped to count as a plasmon. The lowest zero that is sharp, or has little loss, is the plasmon at 18.03 eV.", "For light polarised along c, the ε₂ of the transitions between bands is already over 1 at 0.3 eV, the lowest energy that is looked at, so no onset is given. A clear window, in which it stays under 1 just above the plasmon, is looked for only where the plasmon lies under 5 eV.", "The absorption of a small sphere of it in water has no strong, clear peak between 0.5 and 5 eV, but rises to 44 μm² per μm³ by 5 eV. The sphere's plasmon needs ε₁ near −3.5 and a small ε₂.", "From 3.53 eV to 4.72 eV, ε₁ is negative for one polarisation and positive for another, and that is the widest of several such stretches. But to count as hyperbolic it has to be larger in size than ε₂ in both, and no such range is 0.05 eV wide. Within that stretch it comes nearest at 4.24 eV, where ε is 2.4 + 8.5i across c and −2.2 + 11i along c."]}, "run_times": {"this_property": ["r²SCAN single point with independent-particle optics (12 atoms, 600 k-points, 141 bands, k·p interpolation between the k-points, spin-polarised): 1.7 min on 16 vCPUs (Intel Xeon)."]}}